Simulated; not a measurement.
{"formula": "MgFeAl6Si2O12(BO3)2", "space_group": "Pmc2_1", "property": "relaxed structure and formation energy", "method": {"name": "r²SCAN+U (U = 2.5 eV on Fe)", "program": "dft", "known_error": "On oxides and halides with a U in our tests, it missed measured formation enthalpies by 0.03 eV per atom and volumes by 1% on average. Its competing phases and elements may have used any of our builds. Put on one zero, their energies agreed within 0.13 meV per atom in nine of ten, but about one magnetic run in fifty ended in another state."}, "notes": ["A learned potential took the relaxation's first steps, and DFT finished it. No distortion of lower symmetry was looked for, except any that an order of spins or orbitals brings, so the crystal may be unstable against one.", "The hull is built from a list of measured and predicted phases of these elements, in the same method. Most of those were relaxed by a learned potential and then loosely by DFT, which in a few left the potential's cell as it was.", "The energies of the metals with a U, and of O₂, F₂ and Cl₂, each have a shift that is fitted to measured formation enthalpies.", "A label such as Al1 counts that element's sites, in the structure's order.", "Our list of phases has no other structure of this formula, so none was compared.", "The relaxed crystal is itself among the listed phases, one from the Materials Project.", "Its gap is called direct or indirect in the zone of the magnetic cell, which is twice as large as the crystal's primitive cell and folds its bands.", "In our tests on oxides, the gap in r²SCAN with a U missed measured ones by 0.5 eV on average, and was about as often too wide as too narrow.", "r²SCAN+U can choose the wrong magnetic order, or give one to a crystal that really has none."], "caution": "Some of these results are doubtful; see the notes after them.", "structure": {"cell": {"a": 5.756, "b": 10.359, "c": 11.04}, "sites": [["Mg", "2a", 0, 0.1565, -0.0002], ["Fe", "2b", 0.5, 0.3495, 0.4372], ["Al", "2a", 0, 0.0243, 0.7718], ["Al", "2b", 0.5, 0.4771, 0.6683], ["Al", "4c", 0.2497, 0.248, 0.2184], ["Al", "4c", 0.2495, 0.251, 0.72], ["Si", "2a", 0, 0.1828, 0.4562], ["Si", "2b", 0.5, 0.3132, 0.9832], ["B", "2a", 0, 0.5005, 0.7209], ["B", "2b", 0.5, 0.0025, 0.7185], ["O", "2a", 0, 0.0244, 0.4311], ["O", "2a", 0, 0.1298, 0.1964], ["O", "2a", 0, 0.2039, 0.8192], ["O", "2a", 0, 0.2254, 0.5986], ["O", "2a", 0, 0.3697, 0.2158], ["O", "2b", 0.5, 0.1272, 0.2213], ["O", "2b", 0.5, 0.2756, 0.8402], ["O", "2b", 0.5, 0.2981, 0.6226], ["O", "2b", 0.5, 0.3661, 0.2376], ["O", "2b", 0.5, 0.4714, 0.0099], ["O", "4c", 0.2048, 0.4321, 0.7222], ["O", "4c", 0.2278, 0.2393, 0.3883], ["O", "4c", 0.2717, 0.255, 0.0482], ["O", "4c", 0.2949, 0.0705, 0.7183]], "relaxed_in": "r²SCAN+U (U = 2.5 eV on Fe)", "before_relaxation": {"source": "a calculated one from the Materials Project", "space_group": "Pmc2_1", "cell": {"a": 5.83, "b": 10.444, "c": 11.168}, "sites": [["Mg", "2a", 0, 0.1572, 0], ["Fe", "2b", 0.5, 0.3431, 0.4376], ["Al", "2a", 0, 0.0233, 0.7713], ["Al", "2b", 0.5, 0.4764, 0.667], ["Al", "4c", 0.2501, 0.2501, 0.2183], ["Al", "4c", 0.25, 0.2501, 0.72], ["Si", "2a", 0, 0.1834, 0.4561], ["Si", "2b", 0.5, 0.3145, 0.9835], ["B", "2a", 0, 0.499, 0.7194], ["B", "2b", 0.5, 0.0011, 0.7191], ["O", "2a", 0, 0.0253, 0.4304], ["O", "2a", 0, 0.1316, 0.1971], ["O", "2a", 0, 0.2025, 0.8185], ["O", "2a", 0, 0.2237, 0.5986], ["O", "2a", 0, 0.3715, 0.2156], ["O", "2b", 0.5, 0.1285, 0.2232], ["O", "2b", 0.5, 0.276, 0.8404], ["O", "2b", 0.5, 0.2968, 0.6229], ["O", "2b", 0.5, 0.3677, 0.2388], ["O", "2b", 0.5, 0.472, 0.0103], ["O", "4c", 0.2041, 0.4308, 0.7202], ["O", "4c", 0.225, 0.2427, 0.3887], ["O", "4c", 0.2718, 0.2558, 0.0484], ["O", "4c", 0.2956, 0.0691, 0.7183]]}}, "values": {"formation_energy_eV_per_atom": -3.109, "energy_above_hull_meV_per_atom": 0, "band_gap_eV": 3.27, "gap_is_direct": true, "least_direct_gap_eV": 3.27, "density_g_per_cm3": 3.07, "volume_Å3_per_atom": 10.97, "magnetic_order": "antiferromagnetic", "kind_of_order_is_decided_in_this_method": true, "net_moment_μB_per_formula_unit": 0.0, "dimensions_of_bonding": 3, "is_polar": true, "nearest_neighbours_Å": {"B–O": 1.34, "Si–O": 1.61, "Al–O": 1.8, "Mg–O": 1.94, "Fe–O": 2.01}, "neighbours": {"Mg": "5 O at 1.94 to 2.19 Å [distorted MgO₅ trigonal bipyramid]", "Fe": "5 O at 2.01 to 2.21 Å [distorted FeO₅ trigonal bipyramid]", "Al1 and Al2": "5 O at 1.80 to 1.93 Å", "Al3 and Al4": "6 O at 1.86 to 1.98 Å [AlO₆ octahedron, angles 78 to 102°]", "Si1 and Si2": "4 O at 1.61 to 1.67 Å [SiO₄ tetrahedron, angles 106 to 115°]", "B1 and B2": "3 O at 1.34 to 1.38 Å", "O1 and O13": "1 Si at 1.61 to 1.66 Å, 1 Al at 1.83 to 1.89 Å and 1 Mg at 1.94 to 2.02 Å", "O2 and O3": "3 Al at 1.80 to 1.93 Å and 1 Mg at 2.05 to 2.19 Å", "O4 and O7": "1 Si at 1.63 Å and 2 Al at 1.98 Å", "O5, O6, O11 and O14": "1 B at 1.34 to 1.38 Å and 2 Al at 1.86 to 1.91 Å", "O8 and O9": "3 Al at 1.80 to 1.92 Å and 1 Fe at 2.12 to 2.21 Å", "O10 and O12": "1 Si at 1.62 to 1.67 Å, 1 Al at 1.83 to 1.88 Å and 1 Fe at 2.01 to 2.02 Å"}, "shortest_distances_of_other_pairs_Å": {"Al–Al": 2.81, "Mg–Al": 2.87, "Fe–Al": 2.87, "Al–Si": 2.96, "Mg–Si": 3.31, "Fe–Si": 3.36}, "lowest_mixture_of_other_formulas": [{"formula": "Mg3FeAl12Si4O24(BO3)4", "space_group": "Pm", "share_of_atoms": 0.667, "formation_energy_eV_per_atom": -3.167, "structure_is_from": "the Materials Project"}, {"formula": "FeAl3SiO6(BO3)", "space_group": "Pnma", "share_of_atoms": 0.333, "formation_energy_eV_per_atom": -2.993, "structure_is_from": "the Materials Project"}], "energy_above_that_mixture_meV_per_atom": 0}, "notes_on_the_results": {"notes": ["Through its 5 O, Mg shares edges with 3 Al, and corners with 3 Al and 3 Si. Through its 5 O, Fe shares edges with 3 Al, and corners with 3 Al and 3 Si. Through its 5 to 6 O, each Al shares edges with 0 to 1 Mg, 0 to 1 Fe and 2 to 4 Al, and corners with 0 to 1 Mg, 0 to 1 Fe, 0 to 2 Al (Al–O–Al 121 to 122°), 1 to 2 Si and 2 B. Through its 4 O, Si1 shares corners with 1 Mg, 2 Fe and 5 Al. Through its 4 O, Si2 shares corners with 2 Mg, 1 Fe and 5 Al. Through its 3 O, each B shares corners with 6 Al.", "The formation energy is relative to hcp Mg, Fe's fitted energy, fcc Al, diamond Si, α-rhombohedral B and O₂'s fitted energy.", "Occupations of the d shells' natural orbitals, out of 1 for each spin, with U = 2.5 eV on Fe: Fe, majority 1.00 × 3, 0.99 × 2 and minority 0.99, 0.10, 0.08, 0.06, 0.02.", "The electrons with a U may settle in several states, and this is the lowest that a search found in this cell."]}, "run_times": {"relaxation_and_ground_state": ["The learned potential PET-OMat, first guess at the structure, which DFT may not use (60 atoms): 16 s on 4 vCPUs (AMD EPYC).", "r²SCAN+U single point, 18 runs (spin-polarised): from 17 s (120 atoms, 4 k-points, light settings) to 1.7 min (120 atoms, 36 k-points) on 16 vCPUs (AMD EPYC), summing to 10 min.", "r²SCAN+U single point (60 atoms, 16 k-points, light settings): 37 s on 4 vCPUs (AMD EPYC).", "r²SCAN+U search for the lowest filling of the orbitals (60 atoms, 4 k-points, spin-polarised, light settings): 17 min on 4 vCPUs (AMD EPYC).", "r²SCAN+U search for the lowest filling of the orbitals (120 atoms, 2 k-points, spin-polarised, light settings): 29 s on 16 vCPUs (AMD EPYC).", "r²SCAN+U relaxation (60 atoms, 16 k-points, spin-polarised, 6 steps): 46 s on 16 vCPUs (AMD EPYC).", "r²SCAN+U single point (60 atoms, 16 k-points, spin-polarised): 94 s on 16 vCPUs (AMD EPYC).", "r²SCAN+U single point with band energies, 2 runs (120 atoms, 36 k-points, spin-polarised): 1.7 min (bands at 4 k-points) and 4.7 min (bands at 46 k-points) on 16 vCPUs (AMD EPYC).", "Together these used 6.4 vCPU-hours."]}}